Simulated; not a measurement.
{"formula": "Na2CdGe2S6", "space_group": "Cc", "property": "relaxed structure and ground state", "method": {"name": "RPBE", "program": "dft", "in_general": "The crystal is relaxed with density functional theory in a plane-wave PAW code, using RPBE, a GGA functional, with spin. DFT starts from a learned potential's guess (PET-MAD or PET-OMat) where that lies near the starting structure, and from the starting structure too where the guess goes far. A few collinear magnetic orders are tried wherever a moment survives, and the relaxation keeps the starting symmetry unless such an order lowers it. All this is at 0 K, for perfectly ordered crystals, without zero-point energy, spin–orbit coupling, a Hubbard U or long-range dispersion forces."}, "values": {"volume_Å3_per_atom": 28.83, "density_g_per_cm3": 2.6, "formation_energy_eV_per_atom": -0.669, "band_gap_eV": 2.28, "least_direct_gap_eV": 2.28, "magnetic_order": "none"}, "structure": {"cell": {"a": 8.162, "b": 12.94, "c": 12.22, "beta": 100.61}, "sites": [["Na", "4a", 0, 0.1018, 0], ["Na", "4a", -0.0031, 0.2899, 0.6728], ["Cd", "4a", 0.0265, 0.2324, 0.3201], ["Ge", "4a", -0.1012, 0.6397, 0.5458], ["Ge", "4a", 0.2422, 0.0234, 0.7953], ["S", "4a", -0.0101, 0.0343, 0.3021], ["S", "4a", -0.0347, 0.4277, 0.8862], ["S", "4a", 0.1337, 0.3019, 0.1476], ["S", "4a", 0.2422, 0.1882, 0.8438], ["S", "4a", 0.2167, 0.27, 0.5113], ["S", "4a", 0.3013, -0.0068, 0.6199]], "relaxed_in": "RPBE", "starting_structure": "a measured one from the Crystallography Open Database", "before_relaxation": {"space_group": "Cc", "cell": {"a": 7.312, "b": 12.672, "c": 11.528, "beta": 98.87}, "sites": [["Na", "4a", 0, 0.0115, 0], ["Na", "4a", 0.1003, 0.3, 0.6318], ["Cd", "4a", 0.1667, 0.2487, 0.2923], ["Ge", "4a", 0.0409, 0.6372, 0.5148], ["Ge", "4a", 0.3569, 0.0246, 0.7662], ["S", "4a", 0.0958, 0.0547, 0.2756], ["S", "4a", 0.1126, 0.4341, 0.8487], ["S", "4a", 0.3017, 0.3436, 0.1314], ["S", "4a", 0.3496, 0.1869, 0.8219], ["S", "4a", 0.3713, 0.2794, 0.4874], ["S", "4a", 0.3872, 0.0006, 0.5772]]}}, "measured": ["The calculation began from the structure of COD 7041835 (Li et al., Dalton Transactions, 2017, doi:10.1039/c7dt00087a)."], "notes_on_the_results": {"notes": ["Relaxed Na₂CdGe₂S₆: space group Cc, 22 atoms in the primitive cell, 28.83 Å³ per atom, 2.60 g/cm³", "Neighbours: Na1 and Na2 have 5 S at 2.87 to 3.23 Å [more S from 3.81 Å]. Cd has 4 S (2 at 2.59 and 2 at 2.60 Å) [CdS₄ tetrahedron, angles 103 to 116°]. Ge1 and Ge2 have 4 S at 2.21 to 2.32 Å [GeS₄ tetrahedron, angles 94 to 117°]. S1 has 1 Ge at 2.21 Å, 1 Cd at 2.59 Å (Ge–S–Cd 104°) and 1 Na at 2.98 Å. S2 has 2 Ge at 2.29 and 2.31 Å (109° apart) and 1 Na at 3.21 Å. S3, S4 and S5 have 1 Ge at 2.21 to 2.24 Å, 1 Cd at 2.59 to 2.60 Å and 2 Na at 2.87 to 3.23 Å. S6 has 2 Ge at 2.31 and 2.32 Å (112° apart) and 2 Na at 2.89 and 3.08 Å. The shortest Na–Ge distance is 3.51 Å, Cd–Ge 3.71 Å and Ge–Ge 3.74 Å.", "DFT ends in this structure from a learned potential's guess, which lay near the starting structure.", "Formation energy: −0.669 eV per atom, from bcc Na (space group Im-3m), hcp Cd (space group P6_3/mmc), Ge (space group Fd-3m) and orthorhombic S₈ (space group Fddd).", "Magnetism: no moments survive from a start with parallel spins.", "Band gap (RPBE): 2.28 eV, direct, at Γ."]}, "run_times": {"this_calculation": ["The learned potential PET-MAD, first guess at the structure, which DFT may not use (22 atoms): 12 s on 4 vCPUs (AMD EPYC).", "RPBE single point, 2 runs (22 atoms): 21 s (24 k-points, spin-polarised) and 26 s (63 k-points) on 4 vCPUs (AMD EPYC).", "RPBE relaxation, 2 runs (22 atoms): 11 s (18 k-points, 2 steps) and 31 s (24 k-points, 15 steps) on 16 vCPUs.", "RPBE single point with band energies (22 atoms, 18 k-points, bands at 52 k-points): 14 s on 16 vCPUs (AMD EPYC).", "RPBE single point with band energies, 2 runs (22 atoms, 18 k-points): 13 s (bands at 5 k-points) and 57 s (bands at 8 k-points) on 4 vCPUs.", "Together these used 24 vCPU-minutes."]}}